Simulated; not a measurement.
{"formula": "EuLu2O4", "space_group": "Pnma", "property": "altermagnetism and spin splitting", "method": {"name": "r²SCAN", "program": "dft", "known_error": "Its classing of a given order agreed with a second analysis for all 137 antiferromagnets in our tests, so it is as sure as the calculated order and structure."}, "notes": ["These values belong to the calculated collinear order, which may well not be the real one, and another order would have others.", "The remaining notes are on the crystal's structure and ground state.", "r²SCAN can make the volume of a compound of divalent Eu 5% too small.", "r²SCAN puts europium's filled 4f states too high, so the real gap may be much wider than r²SCAN's.", "r²SCAN can choose the wrong magnetic order, or give one to a crystal that really has none."], "caution": "The crystal's structure or ground state is in some doubt; see the notes after the results.", "values": {"is_altermagnet": false, "largest_spin_moment_within_a_sphere_μB": 6.72, "best_other_order_less_best_altermagnet_meV_per_magnetic_atom": -1.2}, "structure": {"cell": {"a": 9.891, "b": 3.322, "c": 11.713}, "sites": [["Eu", "4c", 0.2468, 0.25, 0.151], ["Lu", "4c", 0.0749, 0.25, 0.3882], ["Lu", "4c", 0.0784, 0.25, 0.8908], ["O", "4c", 0.077, 0.25, 0.5768], ["O", "4c", 0.2899, 0.25, 0.8285], ["O", "4c", 0.3756, 0.25, 0.5209], ["O", "4c", 0.4824, 0.25, 0.2832]], "relaxed_in": "r²SCAN", "starting_structure": "a calculated one from the Materials Project"}, "ground_state": {"method": "r²SCAN", "program": "dft", "energy_above_hull_meV_per_atom": 0, "magnetic_order": "antiferromagnetic", "kind_of_order_is_decided_in_this_method": false}, "notes_on_the_results": {"notes": ["In the calculated order, spins are parallel out to 3.32 Å, and opposed in all of the Eu–Eu pairs at 5.46 Å and in none at 6.09 Å. The real crystal's pattern can be another.", "It isn't an altermagnet, since an inversion takes one spin's atoms to the other's, which makes the two spins' bands the same at every k-point. Of the orders that were searched, the best altermagnet lies 1.2 meV per Eu higher. That compares the best order of each sort on the structure and k-points of the search's rougher runs, and so leaves out what each gains by relaxing.", "The remaining notes are on the crystal's structure and ground state.", "The magnetic order is undecided, since the lowest states are too close to rank with confidence.", "The gap depends on the order: in r²SCAN and on the same k-points, another state, with a net moment of 7.0 μB per formula unit, has a gap that is 0.11 eV narrower."]}}